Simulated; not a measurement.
{"formula": "Mg5Rh3", "space_group": "I4/mmm", "property": "plasma frequency and Fermi velocity", "method": {"name": "r²SCAN", "program": "The DFT code and BoltzTraP2 26.3.1", "known_error": "In our tests on 28 metals, its plasma frequencies missed the measured ones by 13% in the median and were mostly too high, most of all in the magnets Fe and FeSn, at 1.7 and 2.6 times the measured."}, "notes": ["BoltzTraP2 interpolated the bands from 387 irreducible k-points. The sums over the Fermi surface are at 300 K, without spin–orbit coupling. The plasma frequency is Drude's, unscreened. All electrons are taken to have one mean free path λ, which isn't calculated. Correlations that make electrons heavier are left out."], "values": {"plasma_frequency_eV": 4.84, "rms_fermi_velocity_1e5_m_per_s": 7.05, "resistivity_times_mean_free_path_1e-16_ohm_m2": 15.5, "lowest_plasma_frequency_eV": 4.78, "highest_plasma_frequency_eV": 4.97, "resistivity_times_mean_free_path_along_best_axis_1e-16_ohm_m2": 15.3, "resistivity_times_mean_free_path_along_worst_axis_1e-16_ohm_m2": 15.6}, "structure": {"cell": {"a": 4.462, "c": 12.778}, "sites": [["Mg", "2a", 0, 0, 0], ["Mg", "8g", 0, 0.5, 0.1362], ["Rh", "2b", 0, 0, 0.5], ["Rh", "4e", 0, 0, 0.2483]], "relaxed_in": "r²SCAN", "starting_structure": "a calculated one from the Alexandria database"}, "ground_state": {"method": "r²SCAN", "program": "dft", "energy_above_hull_meV_per_atom": 23, "magnetic_order": "none"}, "notes_on_the_results": {"notes": ["The plasma frequency is 4.78 eV in the ab plane and 4.97 along c, with a root mean square of 4.84. On their own k-mesh, these sums have 0.29 states per eV and atom at the Fermi level.", "The resistivity times λ is 15.6 × 10⁻¹⁶ Ω m² in the ab plane and 15.3 along c, with a harmonic mean of 15.5."]}, "run_times": {"this_property": ["r²SCAN single point with band energies, 2 runs (8 atoms, 400 k-points): 12 s (bands at 65 k-points) and 17 s (bands at 161 k-points) on 4 vCPUs (AMD EPYC).", "r²SCAN single point with band energies, 3 runs (8 atoms, 400 k-points): from 8 s (bands at 387 k-points) to 12 s (bands at 320 k-points) on 16 vCPUs (AMD EPYC), summing to 29 s.", "BoltzTraP2, band interpolation and Boltzmann transport, 3 runs (8 atoms, 5 bands): from 9 s (161 irreducible k-points) to 11 s (387 irreducible k-points) on 4 vCPUs (AMD EPYC), summing to 30 s.", "Together these used 12 vCPU-minutes."]}}